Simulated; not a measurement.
{"formula": "Li2GeAs2", "space_group": "P2_1/c", "property": "refractive index and optical absorption", "method": {"name": "r²SCAN by independent particles, moved to HSE06's gap, without excitons, local fields, phonons or spin–orbit coupling", "program": "dft", "known_error": "In our tests on 54 crystals with direct gaps over 1.2 eV, it missed the refractive index measured below the gap by 3% on average, while Abbe numbers were about a quarter too high, and absorption near the edge was often only half the measured."}, "notes": ["The onsets share the error of HSE06's gap. In our tests on 150 semiconductors to which it gave 1 to 4 eV, HSE06 missed the measured gap by 0.3 eV on average, and was up to about 1 eV too narrow in ionic ones."], "caution": "Some of these results are doubtful; see the notes after them.", "structure": {"cell": {"a": 9.465, "b": 6.74, "c": 6.523, "beta": 92.49}, "sites": [["Li", "4e", 0.0348, 0.218, 0.0024], ["Li", "4e", 0.2239, 0.6492, 0.8848], ["Ge", "4e", 0.3669, 0.084, 0.8347], ["As", "4e", 0.1349, 0.5171, 0.2257], ["As", "4e", 0.3995, 0.0757, 0.2121]], "relaxed_in": "r²SCAN", "starting_structure": "a calculated one from the Alexandria database"}, "values": {"refractive_index_at_long_wavelengths": 3.15, "electronic_permittivity": 9.94, "refractive_index_at_589_nm": 4.08, "refractive_index_at_589_nm_by_polarisation": {"at 18° from c": 3.66, "along b": 3.9, "at 20° from a": 4.62}, "birefringence_at_long_wavelengths": 0.495, "birefringence_at_589_nm": 0.96, "abbe_number": null, "onset_of_direct_absorption_at_1_per_μm_eV": 1.68, "onset_above_band_gap_eV": 0.36, "onset_of_direct_absorption_at_10_per_μm_eV": 2.02, "direct_absorption_at_589_nm_per_μm": 12, "efficiency_of_an_ideal_solar_cell_0.5_μm_thick_by_direct_absorption_percent": 21.5}, "ground_state": {"method": "r²SCAN", "program": "dft", "energy_above_hull_meV_per_atom": 41, "magnetic_order": "none"}, "notes_on_the_results": {"notes": ["Every transition is moved up by 0.28 eV, which makes the least direct gap 1.32 eV, as in HSE06. That is also its band gap.", "The transition across r²SCAN's least direct gap, at Γ, is forbidden or nearly so: its Kane energy 2|p|²/m is under 0.01 eV. The first transition at that point whose mean Kane energy is 1 eV or more lies 0.48 eV higher.", "Direct absorption that is under 1 per μm, but can still matter in a thick piece, begins at the least direct gap of 1.32 eV.", "Some polarisation reaches 1 per μm at 1.64 eV, and at 1.83 eV all of them do, a spread of 0.19 eV. The first polarisation lies along b and the last at 15° from a, 90° apart.", "Up to 8 eV, the mean ε₂, smoothed by 0.1 eV, has peaks of 13 at 2.9 eV and 12 at 4.6 eV.", "Light of 589 nm lies above the direct gap, so the index there is the real part of a complex one, which we haven't tested and which can change fast with the wavelength. The mean index rises by 0.0744 from 656 to 486 nm, for an Abbe number of 41.5, which doesn't count, since the crystal absorbs at or near those wavelengths.", "Sunlight (AM1.5G) offers 35.4 mA/cm² above the band gap of 1.32 eV, of which a film 500 nm thick on a mirror, with no reflection at its front, absorbs 23.0. With only the radiative loss of a perfect absorber with that gap, a film's efficiency would be 21.5%.", "Spin–orbit coupling, which is left out, narrows the band gap by 0.07 eV, and may move the onsets by as much.", "The remaining notes are on the crystal's structure and ground state.", "The crystal's relaxation moved far from the starting structure.", "At its size, the gap in r²SCAN is typically 20 to 40% too narrow, by our tests, and can be under half the real one."]}, "run_times": {"this_property": ["HSE06 single point with band energies (20 atoms, 36 k-points, bands at 6 k-points): 76 s on 16 vCPUs (Intel Xeon).", "r²SCAN single point with independent-particle optics (20 atoms, 48 k-points, 24-point k-mesh for the optics, 180 bands, k·p interpolation between the k-points): 2.8 min on 4 vCPUs (Intel Xeon).", "r²SCAN single point with independent-particle optics (20 atoms, 48 k-points, 1 k-point for the optics, 29 empty bands): 51 s on 4 vCPUs (Intel Xeon).", "Together these used 35 vCPU-minutes."]}}